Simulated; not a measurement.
{"formula": "Ba2CdBiSb", "space_group": "Cmc2_1", "property": "refractive index and optical absorption", "method": {"name": "r²SCAN with spin–orbit coupling, by independent particles, with the shift that would give HSE06's gap without the coupling, and without excitons, local fields or phonons", "program": "dft", "known_error": "In our tests it missed 15 measured gaps of compounds of Tl, Pb or Bi by 0.4 eV on average, mostly too low, and eight refractive indices were 4% too high."}, "notes": ["Each transition is smeared by 0.1 eV, which limits how well an onset is placed.", "The remaining notes are on the crystal's structure and ground state.", "The ground state's two gaps alone don't show whether spin–orbit coupling has inverted the bands.", "Without spin–orbit coupling, the gap in r²SCAN+rVV10 of a compound of Pb, Bi or Po can be far wider than the real one, as it is in PbTe and Bi₂Te₃.", "With spin–orbit coupling a gap in r²SCAN+rVV10 is usually too narrow, unless the bands are inverted, so it needn't be nearer the real one than the gap without."], "caution": "Some of these results are doubtful; see the notes after them.", "values": {"refractive_index_at_long_wavelengths": 3.47, "electronic_permittivity": 12.0, "refractive_index_at_589_nm": 4.2, "refractive_index_at_589_nm_by_polarisation": {"along a": 4.2, "along b": 4.1, "along c": 4.32}, "birefringence_at_long_wavelengths": 0.075, "birefringence_at_589_nm": 0.221, "abbe_number": null, "onset_of_direct_absorption_at_1_per_μm_eV": 0.69, "onset_above_band_gap_eV": 0.18, "onset_of_direct_absorption_at_10_per_μm_eV": 1.65, "direct_absorption_at_589_nm_per_μm": 28, "efficiency_of_an_ideal_solar_cell_0.5_μm_thick_by_direct_absorption_percent": 13.6}, "structure": {"cell": {"a": 4.944, "b": 18.374, "c": 8.495}, "sites": [["Ba", "4a", 0, 0.0305, 0], ["Ba", "4a", 0, 0.2097, 0.3379], ["Cd", "4a", 0, 0.4086, 0.154], ["Bi", "4a", 0, 0.4325, 0.7905], ["Sb", "4a", 0, 0.1676, 0.7332]], "relaxed_in": "r²SCAN+rVV10", "starting_structure": "a calculated one from the Open Quantum Materials Database"}, "ground_state": {"method": "r²SCAN+rVV10", "program": "dft", "energy_above_hull_meV_per_atom": 0, "magnetic_order": "none"}, "notes_on_the_results": {"notes": ["Every transition is moved up by 0.17 eV, which without the coupling would make the least direct gap 0.77 eV, as in HSE06. The coupling narrows r²SCAN's least direct gap by 0.24 eV, to 0.35 eV, which the shift makes 0.53 eV. It narrows r²SCAN's band gap by 0.26 eV, and the same change turns the 0.77 eV in HSE06 into 0.50 eV.", "Some polarisation reaches 1 per μm at 0.66 eV, and at 0.75 eV all of them do, a spread of 0.09 eV. By axis, it is first reached at 0.75 eV along a, 0.66 eV along b and 0.69 eV along c.", "Up to 8 eV, the mean ε₂, smoothed by 0.1 eV, has a peak of 14 at 2.7 eV.", "Light of 589 nm lies above the direct gap, so the index there is the real part of a complex one, which we haven't tested and which can change fast with the wavelength. The mean index doesn't rise from 656 nm to 486, where it is 4.07 and 3.63, so it has no Abbe number.", "Sunlight (AM1.5G) offers 66.7 mA/cm² above the band gap of 0.50 eV, of which a film 500 nm thick on a mirror, with no reflection at its front, absorbs 60.7. With only the radiative loss of a perfect absorber with that gap, a film's efficiency would be 13.6%.", "Without the coupling, by the same functional and shift, absorption would reach 1 per μm at 0.99 eV, which is 0.22 eV above its band gap of 0.77 eV; the spread between polarisations would be 0.26 eV; at 589 nm the absorption would be 18 per μm and the index 4.24; a film's efficiency would be 22.0%.", "The coupling could be strong enough here to have inverted the bands, which this crystal's symmetry wouldn't show. If it has, this isn't an ordinary insulator's spectrum."]}, "run_times": {"this_property": ["r²SCAN single point, 2 runs (10 atoms): 14 s (24 k-points) and 44 s (144 k-points) on 4 vCPUs (Intel Xeon).", "r²SCAN single point with band energies (10 atoms, 60 k-points, bands at 102 k-points): 28 s on 16 vCPUs (Intel Xeon).", "r²SCAN single point with band energies (10 atoms, 60 k-points, bands at 16 k-points): 37 s on 4 vCPUs (Intel Xeon).", "HSE06 single point with band energies (10 atoms, 48 k-points, bands at 2 k-points): 24 s on 32 vCPUs (Intel Xeon).", "r²SCAN+SOC single point with band energies (10 atoms, 48 k-points, with a search for the band edges over many further k-points): 46 s on 16 vCPUs (Intel Xeon).", "r²SCAN+SOC ground state and band symmetries (10 atoms, 144 k-points): 3.2 min on 16 vCPUs (Intel Xeon).", "r²SCAN+SOC single point with independent-particle optics (10 atoms, 162 k-points, 1,296-point k-mesh for the optics, 310 bands): 20 min on 16 vCPUs (Intel Xeon).", "r²SCAN single point with independent-particle optics (10 atoms, 162 k-points, 1,296-point k-mesh for the optics, 155 bands): 2.3 min on 16 vCPUs (Intel Xeon).", "r²SCAN single point with independent-particle optics (10 atoms, 120 k-points, 60-point k-mesh for the optics, 155 bands, k·p interpolation between the k-points): 2.0 min on 4 vCPUs (Intel Xeon).", "Together these used 7.6 vCPU-hours."]}}